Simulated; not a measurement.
{"formula": "KN5", "space_group": "Pnma", "property": "electronic permittivity and Born charges", "method": {"name": "HSE06 perturbation theory, with the ions held, on the structure from r²SCAN", "program": "dft", "known_error": "In our tests of HSE06 on 19 crystals without moments, the electronic permittivity was typically 2% from the measured one, and at worst 35% too low."}, "notes": ["The indices and the reflectance, at normal incidence, hold well below the gap and above the vibrations, and the polarisability is by Clausius and Mossotti's relation. A single permittivity is a mean over directions, and the single index and the reflectance follow from the mean electronic permittivity. The principal indices are listed lowest first, and the birefringence is their spread.", "Tensors have x along a and y in the plane of a and b, and a Born tensor is that of the atom at its site's listed position, with a row for each direction of the field. An element's sites are numbered in the structure's order.", "The structure's stability wasn't tested in HSE06.", "The remaining notes are on the crystal's structure and ground state.", "One of its competing phases is an azide, and r²SCAN makes azides too stable beside N₂. So an azide can seem stable though the real one would release energy by giving off N₂.", "The gap in r²SCAN is typically 20 to 30% too narrow, by our tests."], "structure": {"cell": {"a": 7.902, "b": 6.351, "c": 7.333}, "sites": [["K", "4c", 0.0684, 0.25, 0.1545], ["N", "4c", 0.2254, 0.25, 0.5251], ["N", "8d", 0.0935, 0.1462, 0.7622], ["N", "8d", 0.1752, 0.0818, 0.6162]], "relaxed_in": "r²SCAN", "starting_structure": "a measured one from the Crystallography Open Database"}, "values": {"electronic_permittivity": 2.2, "refractive_index": 1.48, "principal_refractive_indices": [1.414, 1.496, 1.54], "birefringence": 0.126, "reflectance_below_the_gap": 0.038, "electronic_polarisability_Å3_per_formula_unit": 6.29, "electronic_permittivity_tensor": [[2.0, 0, 0], [0, 2.37, 0], [0, 0, 2.24]], "born_charges_e": [{"site": "K", "mean": 1.24, "tensor": [[1.16, 0, -0.05], [0, 1.3, 0], [0.1, 0, 1.26]]}, {"site": "N1", "mean": -0.26, "tensor": [[-0.35, 0, 0.14], [0, 0.01, 0], [0.09, 0, -0.45]]}, {"site": "N2", "mean": -0.26, "tensor": [[-0.22, -0.13, 0.05], [-0.13, -0.21, 0.19], [0.05, 0.18, -0.34]]}, {"site": "N3", "mean": -0.23, "tensor": [[-0.19, 0.08, -0.09], [0.09, -0.45, -0.1], [-0.09, -0.12, -0.07]]}]}, "ground_state": {"method": "r²SCAN", "program": "dft", "energy_above_hull_meV_per_atom": 125, "magnetic_order": "none"}, "run_times": {"this_property": ["HSE06 single point (24 atoms, 8 k-points): 11 s on 16 vCPUs (AMD EPYC).", "HSE06 DFPT permittivity and Born charges with their ground state (24 atoms, 8 k-points, further k-points of its own for the field's response): 59 s on 16 vCPUs (Intel Xeon).", "Together these used 19 vCPU-minutes."]}}